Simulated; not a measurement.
{"formula": "PrCu3Ru4O12", "space_group": "Im-3", "property": "Mössbauer parameters", "of": {"nucleus": "99Ru"}, "method": {"name": "r²SCAN", "program": "our DFT code", "known_error": "In our tests its isomer shifts missed 11 measured ones by 0.06 mm/s on average, of a range of 1.9."}, "notes": ["The parameters are for atoms at rest. Velocities are for the γ ray of 89.4 keV. They are calculated without the U, on the structure and in the magnetic order that r²SCAN+U gave. The coupling is eQVzz, for the excited level's tabulated quadrupole moment Q of +231 mb (Stone, IAEA, INDC(NDS)-0833, 2021).", "The hyperfine field rests on the calculated magnetic order, leaves out its orbital and dipolar parts, which can be as large, and isn't given as a value. In our tests on two oxides, with parallel spins, it was 0.9 and 2.9 times the measured one.", "The isomer shift is against Ru metal, from the density at the nucleus by a straight line that is fitted to the measured shifts of 11 sites. Four of those are complex ions, which we calculated in salts of our own choice. We haven't compared this nucleus's calculated couplings with measured ones. Any hyperfine field from the 4f moments of Pr is left out.", "The gradients are those of the magnetic state, whose order, uneven filling of the orbitals or slight distortion can give a site a gradient or an asymmetry that the structure's symmetry forbids.", "The gradient at Ru depends on how its open d shell is filled, which spin–orbit coupling, left out here, can change. In our tests on four salts of Fe with nearly degenerate d orbitals, the splittings were mostly 1.6 to 3 times too large.", "Where the asymmetry is near 1, the signs and Vzz's axis say little.", "The remaining notes are on the crystal's structure and ground state.", "Pr is calculated as trivalent, with its 4f electrons held in the core, so their moment and levels are left out. Its PAW file is pslibrary's, regenerated with an added f projector that was set by agreement with VASP.", "r²SCAN+U can choose the wrong magnetic order, or give one to a crystal that really has none."], "caution": "The crystal's structure or ground state is in some doubt; see the notes after the results.", "structure": {"cell": {"a": 7.49}, "sites": [["Pr", "2a", 0, 0, 0], ["Cu", "6b", 0, 0.5, 0.5], ["Ru", "8c", 0.25, 0.25, 0.25], ["O", "24g", 0, 0.175, 0.3043]], "relaxed_in": "r²SCAN+U (U = 3 eV on Cu)", "starting_structure": "a calculated one from the Materials Project"}, "values": {"sites": {"Ru": {"isomer_shift_mm_per_s": -0.36, "quadrupole_coupling_mm_per_s": 0.28, "Vzz_1e21_V_per_m2": 3.63, "asymmetry": 0.99, "contact_hyperfine_field_T": null}}}, "ground_state": {"method": "r²SCAN+U", "program": "our DFT code", "energy_above_hull_meV_per_atom": 18, "magnetic_order_without_4f_moments": "ferrimagnetic", "kind_of_order_is_decided_in_this_method": false}, "notes_on_the_results": {"notes": ["At Ru the asymmetry is so near 1 that the quadrupole coupling and Vzz have no sign.", "At Ru the calculation gives a contact hyperfine field of −22.6 T, counted as positive along the crystal's net spin moment.", "By Löwdin's projections, Ru's d orbitals hold 6.31 electrons, and dxy + dx²−y² − (dxz + dyz)/2 − dz² is −0.09, with z along the axis of Vzz. These counts move charge from anions to cations, so they compare only between sites with like neighbours, and to about 0.03 electron. A positive imbalance makes Vzz more positive, but uneven p orbitals, which aren't counted, often outweigh it.", "The remaining notes are on the crystal's structure and ground state.", "The magnetic order is undecided, since the lowest states are too close to rank with confidence.", "The electrons with a U may settle in several states, and this is the lowest that a search found in this cell.", "The crystal comes out as a metal with its U, which suits insulators: a U favours moments, and an order of charges or orbitals that would open a gap can be missed.", "The ground state leaves out spin–orbit coupling, which is strong on Ru, and can change or remove the moments, and with them the order and any gap."]}, "run_times": {"this_property": ["Our DFT code, r²SCAN single point (20 atoms, 45 k-points, spin-polarised): 36 s on 4 vCPUs (AMD EPYC).", "Our DFT code, r²SCAN single point, 2 runs (20 atoms, 500 k-points, spin-polarised): 61 to 75 s each on 16 vCPUs (AMD EPYC).", "Our DFT code, r²SCAN single point with electric field gradients, 2 runs (20 atoms, spin-polarised): 57 s (500 k-points) and 74 s (864 k-points) on 16 vCPUs (AMD EPYC).", "Together these used 74 vCPU-minutes."]}}